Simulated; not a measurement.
{"formula": "CaPdSn2", "space_group": "Cmcm", "property": "optical response and colour of a metal", "method": {"name": "r²SCAN", "program": "dft", "known_error": "In our tests on 21 metals, its reflectance near 633 nm missed the measured one by 4 percentage points in the median, but by 19 to 28 in copper, TiN and AuAl₂, and in an earlier test by 38 in VN."}, "notes": ["The spectrum is that of independent particles, without local fields or spin–orbit coupling. The free electrons' damping isn't calculated, but taken as 0.1 eV. The transitions between bands are smeared by 0.1 eV, and their lifetimes, which would smooth peaks and dips, are left out.", "A reflectance is a flat surface's at normal incidence, and the colour is that of its mirror reflection in daylight. They and ε are means over polarisations. The film is free-standing and has that mean ε, and the sunlight is AM1.5G. The sphere is far smaller than the wavelength, and a value for a range is a mean over photon energy.", "The lowest plasmon is taken as the first energy at which ε₁ rises through zero with an ε₂ under 2, or under 5 if that zero is sharp. The strongest peak of energy loss can lie far higher. Over 8 eV ε₁ often grazes zero, so the plasmon can be many eV wide, and another zero could have counted. Its energy hasn't been tested against measurement."], "values": {"unscreened_plasma_energy_of_free_electrons_eV": 4.77, "least_unscreened_plasma_energy_over_polarisations_eV": 4.5, "polarisation_of_plasmon_and_onset": "along c", "lowest_plasmon_eV": 13.2, "interband_onset_eV": null, "reflectance_percent": {"450 nm": 52, "550 nm": 51, "633 nm": 50, "650 nm": 50}, "permittivity_at_633_nm": {"ε1": 1.3, "ε2": 17}, "interband_ε2": {"0.5 eV": 40, "0.75 eV": 28, "1 eV": 15, "1.25 eV": 16, "1.5 eV": 16, "2 eV": 17, "3 eV": 14, "5 eV": 6.4}, "colour_CIELAB": {"L*": 77, "a*": -1, "b*": -1, "C*": 1}, "sunlight_absorbed_by_an_opaque_piece_percent": 44, "daylight_through_a_10_nm_film_percent": 26, "width_of_hyperbolic_range_eV": 0.0, "absorption_of_a_small_sphere_in_water_um2_per_um3": {"400 to 700 nm": 16, "700 to 1350 nm": 7.6}, "mean_interband_ε2_from_800_to_2500_nm": 22}, "structure": {"cell": {"a": 4.442, "b": 11.258, "c": 7.437}, "sites": [["Ca", "4c", 0, 0.0695, 0.25], ["Pd", "4c", 0, 0.7971, 0.25], ["Sn", "8f", 0, 0.3582, 0.0453]], "relaxed_in": "r²SCAN", "starting_structure": "a calculated one from the Materials Project"}, "ground_state": {"method": "r²SCAN", "program": "dft", "energy_above_hull_meV_per_atom": 0, "magnetic_order": "none"}, "notes_on_the_results": {"notes": ["The free electrons' plasma energy is 4.77 eV (4.5 along a, 4.8 along b and 5.0 along c). The plasmon is given for light polarised along c, where the crystal conducts best. That polarisation's ε₁ first rises through zero at 1.63 eV, but with an ε₂ of 17 that is too damped to count as a plasmon. The lowest zero that is sharp, or has little loss, is the plasmon at 13.20 eV.", "For light polarised along c, the ε₂ of the transitions between bands is already over 1 at 0.3 eV, the lowest energy that is looked at, so no onset is given. A clear window, in which it stays under 1 just above the plasmon, is looked for only where the plasmon lies under 5 eV.", "At 633 nm, by axis, ε is 7.1 + 14i along a, −4.3 + 21i along b and 1.1 + 16i along c. Depending on the polarisation, it reflects 43% along a, 59% along b and 49% along c, a contrast of 16 points.", "The absorption of a small sphere of it in water has no strong, clear peak between 0.5 and 5 eV, but rises to 82 μm² per μm³ by 5 eV. The sphere's plasmon needs ε₁ near −3.5 and a small ε₂.", "From 1.18 eV to 3.10 eV, ε₁ is negative for one polarisation and positive for another. But to count as hyperbolic it has to be larger in size than ε₂ in both, and no such range is 0.05 eV wide. Within that stretch it comes nearest at 2.39 eV, where ε is 6.8 + 16i along a, −7.2 + 17i along b and 0.42 + 16i along c."]}, "run_times": {"this_property": ["r²SCAN single point with independent-particle optics (8 atoms, 320 k-points, 73 empty bands): 32 min on 4 vCPUs (AMD EPYC)."]}}